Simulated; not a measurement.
{"material": "amorphous B₆₄H₂₉N₇ at 2.025 g/cm³", "family": "covalent amorphous films", "design": {"base": "B", "second": "H", "second_percent": 29, "third": "N", "third_percent": 7, "fourth": null, "fourth_percent": 0, "packing": 91}, "nominal_atomic_percent": {"B": 64.0, "H": 29.0, "N": 7.0}, "method": "One cell of this glass, which learned potentials quenched from the melt and DFT then relaxed. One cell's values scatter about the glass's. Springs hindered gas molecules from forming while it was hot, and where there is Si they also hinder any O from bonding to C or H. The density is an input. So fast a quench leaves far more dangling bonds than a real film has, and the composition may really crystallise or unmix. VASP then calculated the cells in r²SCAN+rVV10 at one k-point, without spin. A learned potential proposes how the ions follow a strain or a field, and directions in which it slides are pinned. That can leave one cell's modulus a fifth too high. The moduli are Voigt's averages, an upper bound. Neighbours are counted within 0.4 Å of the sum of their covalent radii but not across four-membered rings, and their means are over the atoms other than hydrogen. The mean bond length averages each kind of bond's median, and leaves out bonds to hydrogen. The formation energy is from the elements' crystals and molecules, with no correction. The electrons' responses are plain r²SCAN's. The spectrum is of independent electrons on a finer mesh, with the empty bands raised by HSE06's shift. The index is at 633 nm, from ε∞ in a finite field, with that spectrum's dispersion.", "check_against_measurements": {"summary": "Against measurements on deposited films, at their measured densities, this method's mean error, and its root-mean-square error in a change, were: Young's modulus 15% high and 31% (9 cases, and 4 with no value); index 31% high and 76% (10 cases, and 7 with no value); dielectric constant κ 4% low and 23% (13 cases, and 1 with no value). Over amorphous materials of all sorts, they were 1% high and 2% for 50 bond lengths, and 1% high and 13% for 53 coordination numbers. The index did no better than predicting no change. No formation energy or thermal conductivity was compared.", "properties": {"Young's modulus": {"bar": "missed, with an error in a change of 31%, against a bar of 22% and 143% for predicting no change", "least_change_taken_as_resolved": "37%"}, "dielectric constant κ": {"bar": "missed, with an error in a change of 23%, against a bar of 15% and 40% for predicting no change", "least_change_taken_as_resolved": "27%"}, "mean bond length": {"bar": "missed, with an error in a change of 2.7% among films, against a bar of 2% and 22% for predicting no change", "least_change_taken_as_resolved": "4%"}, "mean coordination number": {"bar": "missed, with an error in a change of 13% (15% among films), against a bar of 10% and 69% for predicting no change", "least_change_taken_as_resolved": "17%"}}, "failed": {"refractive index": "an error in a change of 76%, against a bar of 3.5% and 18% for predicting no change"}}, "caution": "Some of these results are doubtful; see the notes after them.", "atoms_in_the_cell": {"B": 79, "H": 36, "N": 9}, "density_g_per_cm3": 2.025, "youngs_modulus_gpa": 230.378, "mean_coordination": 5.648, "mean_bond_length_angstrom": 1.748, "formation_energy_ev_per_atom": -0.041, "pressure_gpa": 5.917, "bulk_modulus_gpa": 138.318, "shear_modulus_gpa": 94.231, "failures": [], "structure_from_the_learned_potential": {"cubic_cell_side_angstrom": 9.411, "positions_angstrom": {"B": [[0.123, 6.634, 6.038], [3.69, 6.679, 4.445], [6.701, 1.744, 5.826], [8.105, 9.267, 7.391], [8.553, 5.571, 7.058], [1.8, 3.538, 3.663], [5.112, 0.988, 6.019], [2.623, 7.092, 0.11], [0.373, 9.276, 7.621], [4.532, 1.534, 4.408], [1.162, 0.684, 1.985], [3.365, 8.072, 1.358], [2.045, 5.394, 7.478], [4.154, 9.131, 8.14], [1.196, 8.089, 8.515], [2.701, 0.385, 1.234], [4.212, 1.387, 1.047], [8.866, 8.726, 9.082], [7.92, 8.658, 2.243], [5.622, 8.776, 9.027], [6.42, 2.009, 8.366], [5.37, 2.534, 6.722], [3.369, 1.071, 8.98], [0.411, 3.325, 6.717], [0.327, 1.991, 1.293], [4.278, 8.183, 5.003], [8.875, 0.315, 1.096], [6.653, 5.781, 2.718], [2.919, 3.075, 7.315], [8.804, 8.313, 5.904], [8.464, 2.802, 3.794], [8.013, 2.01, 1.091], [5.747, 8.422, 4.086], [6.971, 7.411, 1.479], [5.971, 0.659, 4.544], [0.117, 7.09, 0.021], [7.114, 0.691, 1.821], [3.911, 6.527, 2.763], [5.093, 5.476, 2.035], [4.206, 7.743, 9.176], [7.371, 6.137, 4.305], [7.259, 2.312, 2.649], [4.202, 0.013, 2.083], [0.715, 2.287, 3.129], [4.388, 0.064, 3.709], [8.781, 3.091, 2.173], [0.161, 8.812, 2.685], [4.51, 4.973, 0.452], [7.526, 1.415, 7.209], [8.8, 9.319, 4.416], [7.052, 8.275, 8.37], [8.649, 5.865, 8.709], [7.194, 9.402, 3.518], [7.127, 8.059, 6.642], [0.872, 0.53, 3.705], [4.51, 4.978, 6.4], [3.864, 6.125, 8.718], [7.217, 6.562, 7.798], [2.764, 5.385, 0.399], [3.477, 5.038, 1.942], [5.538, 7.076, 2.342], [7.83, 7.223, 0.015], [6.947, 7.495, 3.287], [2.723, 8.817, 9.152], [4.357, 8.981, 6.529], [5.134, 8.174, 1.151], [7.803, 6.666, 5.919], [9.323, 1.6, 4.63], [1.04, 7.944, 6.738], [5.633, 0.376, 1.097], [3.594, 0.483, 5.297], [9.237, 1.408, 7.276], [5.132, 1.004, 8.993], [5.822, 8.678, 5.814], [7.597, 1.43, 4.342], [0.732, 6.406, 7.756], [8.204, 2.775, 7.937], [2.512, 6.529, 1.772], [5.961, 5.075, 4.304]], "H": [[2.307, 3.413, 1.67], [2.562, 6.41, 4.729], [8.42, 5.658, 3.994], [8.674, 4.846, 9.297], [3.973, 4.688, 4.421], [1.438, 1.685, 5.969], [6.21, 6.008, 8.008], [2.453, 3.136, 4.615], [5.575, 5.07, 6.888], [1.657, 2.1, 8.497], [3.536, 3.051, 2.578], [6.289, 3.033, 5.852], [4.412, 2.463, 1.455], [1.835, 0.116, 4.227], [2.54, 0.778, 5.733], [7.967, 3.813, 6.037], [3.426, 6.751, 6.764], [1.205, 4.547, 3.932], [5.855, 3.098, 7.769], [4.818, 3.917, 0.006], [0.723, 6.15, 5.142], [0.907, 2.568, 0.436], [1.949, 4.175, 5.842], [8.391, 3.817, 4.381], [4.566, 2.653, 4.041], [0.464, 6.751, 1.075], [2.039, 8.039, 6.13], [0.633, 7.741, 2.704], [8.937, 4.225, 1.879], [3.816, 3.113, 5.574], [6.193, 3.932, 4.363], [7.114, 3.704, 0.217], [1.894, 4.622, 0.08], [1.53, 6.463, 2.399], [6.238, 2.894, 2.619], [7.512, 5.356, 2.019]], "N": [[2.816, 3.768, 2.479], [4.564, 5.373, 4.893], [2.639, 2.12, 8.24], [3.469, 5.828, 7.224], [7.431, 2.797, 9.281], [1.76, 3.997, 6.872], [0.472, 2.037, 5.988], [8.516, 4.015, 6.884], [4.135, 3.408, 6.52]]}}, "structure_relaxed_by_dft": {"cubic_cell_side_angstrom": 9.411, "positions_angstrom": {"B": [[0.067, 6.571, 6.037], [3.802, 6.673, 4.407], [6.609, 1.82, 5.769], [8.176, 9.199, 7.263], [8.483, 5.492, 7.063], [1.827, 3.583, 3.603], [5.086, 1.014, 6.053], [2.52, 7.099, 0.067], [0.399, 9.37, 7.884], [4.456, 1.552, 4.432], [1.155, 0.731, 1.961], [3.239, 8.075, 1.336], [1.941, 5.386, 7.358], [4.121, 9.11, 8.18], [1.16, 8.063, 8.537], [2.668, 0.422, 1.214], [4.216, 1.363, 1.068], [8.887, 8.662, 9.202], [8.013, 8.687, 2.468], [5.607, 8.679, 9.084], [6.404, 1.854, 8.338], [5.335, 2.557, 6.763], [3.344, 1.065, 9.011], [0.366, 3.216, 6.824], [0.334, 2.047, 1.309], [4.268, 8.195, 5.024], [8.896, 0.306, 1.161], [6.643, 5.792, 2.711], [2.882, 3.095, 7.347], [8.642, 8.108, 5.721], [8.468, 2.868, 3.776], [7.992, 2.014, 1.081], [5.757, 8.462, 4.154], [7.276, 7.146, 1.657], [5.957, 0.748, 4.518], [0.135, 6.996, 0.027], [7.116, 0.714, 1.848], [3.939, 6.561, 2.684], [5.183, 5.55, 1.776], [4.15, 7.705, 9.172], [7.546, 6.25, 4.196], [7.238, 2.491, 2.583], [4.13, 9.405, 2.103], [0.715, 2.339, 3.085], [4.366, 0.092, 3.717], [8.774, 3.168, 2.111], [0.282, 8.809, 2.649], [4.422, 4.942, 0.323], [7.545, 1.346, 7.081], [8.829, 9.138, 4.245], [7.048, 8.173, 8.39], [8.634, 5.814, 8.708], [7.161, 0.042, 3.61], [7.088, 7.981, 6.678], [0.887, 0.524, 3.739], [4.469, 4.987, 6.424], [3.76, 6.128, 8.658], [7.186, 6.478, 7.798], [2.687, 5.364, 0.382], [3.5, 5.075, 1.836], [5.575, 7.1, 2.413], [7.864, 7.232, 0.068], [6.922, 7.546, 3.288], [2.672, 8.829, 9.128], [4.352, 9.015, 6.562], [4.981, 8.093, 1.226], [7.706, 6.532, 5.932], [9.294, 1.603, 4.555], [0.791, 7.977, 6.746], [5.618, 0.303, 1.167], [3.57, 0.52, 5.356], [9.3, 1.435, 7.269], [5.124, 0.934, 9.015], [5.775, 8.589, 5.871], [7.443, 1.605, 4.205], [0.652, 6.353, 7.743], [8.302, 2.736, 7.858], [2.474, 6.503, 1.78], [6.226, 5.246, 4.61]], "H": [[2.62, 3.273, 1.706], [2.659, 6.328, 4.632], [8.599, 5.803, 3.875], [8.621, 4.801, 9.317], [4.313, 4.656, 4.362], [1.435, 1.679, 5.88], [6.198, 5.929, 8.094], [2.425, 3.231, 4.617], [5.496, 5.064, 6.984], [1.651, 2.132, 8.55], [3.746, 3.202, 2.796], [6.237, 3.075, 5.91], [4.413, 2.439, 1.473], [1.849, 0.148, 4.294], [2.551, 0.859, 5.83], [7.965, 3.79, 5.965], [3.338, 6.769, 6.675], [1.228, 4.606, 3.826], [5.839, 3.023, 7.808], [4.699, 3.861, 9.314], [0.745, 6.069, 5.201], [0.924, 2.624, 0.458], [1.898, 4.063, 5.836], [8.47, 3.882, 4.371], [4.526, 2.686, 4.122], [0.49, 6.572, 1.054], [1.763, 8.196, 6.093], [0.78, 7.761, 2.549], [8.92, 4.303, 1.799], [3.747, 3.149, 5.609], [6.545, 4.127, 4.763], [7.117, 3.616, 0.065], [1.804, 4.604, 0.117], [1.535, 6.328, 2.461], [6.224, 3.108, 2.508], [7.611, 5.723, 1.903]], "N": [[2.963, 3.792, 2.516], [4.722, 5.422, 4.907], [2.634, 2.133, 8.274], [3.37, 5.853, 7.149], [7.454, 2.696, 9.178], [1.714, 3.96, 6.875], [0.455, 1.98, 5.931], [8.455, 3.958, 6.842], [4.093, 3.435, 6.547]]}}, "notes_on_the_results": {"known_limit": "A later test found that the cells of amorphous B₆₄H₂₉N₇ at 2.025 g/cm³ (a packing of 91) have partly unmixed. On average, B is 83% of the atoms in a cell's richer half and 45% in the other, where a random mix would give about 71% and 57%. The means over the cells may therefore depend on their size, and needn't be a uniform film's. "}, "run_times": ["melt and quenches on learned NEPs in LAMMPS, and an anneal on PET-MAD-S 1.6, 6 runs (124 to 128 atoms): 8,366 to 9,520 s each on 4 vCPUs (AMD EPYC).", "r²SCAN+rVV10 relaxation in VASP, 5 runs (124 to 128 atoms): 496 to 1,037 s each on 16 vCPUs (AMD EPYC, Intel Xeon).", "r²SCAN response to a field in VASP, 4 runs (124 to 128 atoms): 367 to 1,122 s each on 16 vCPUs (AMD EPYC, Intel Xeon).", "r²SCAN+rVV10 force constants in VASP, 3 runs (124 to 128 atoms): 431 to 805 s each on 16 vCPUs (AMD EPYC, Intel Xeon).", "r²SCAN+rVV10 elastic constants in VASP, 5 runs (124 to 128 atoms): 741 to 1,319 s each on 16 vCPUs (AMD EPYC, Intel Xeon).", "HSE06 levels in VASP, 4 runs (124 to 128 atoms): 51 to 84 s each on 16 vCPUs (AMD EPYC, Intel Xeon).", "r²SCAN optical spectrum in VASP, 4 runs (124 to 128 atoms): 130 to 311 s each on 16 vCPUs (AMD EPYC, Intel Xeon).", "r²SCAN+rVV10 force constants in VASP, with no result: 439 s on 16 vCPUs (AMD EPYC)."]}